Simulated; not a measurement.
{"reaction": "InH2F → InHF + H", "what": "Loss of H from fluorodihydridoindium as a radical, in the gas", "about": "Each species is calculated as one uncharged molecule in vacuum, in its lowest form found, whatever its form in a real solid, liquid or vapour. Molecules are chosen to fill series, and some have never been made.", "series": ["Loss of H from MH2F as a radical, in the gas", "Loss of X from InFX2 as a radical, in the gas", "Loss of H from InH2Z as a radical, in the gas", "Loss of H from InHₙF₃₋ₙ as a radical, in the gas"], "method": {"program": "The DFT code, in Gaussian basis sets, with all electrons and scalar relativity (X2C).", "structures": "Shapes, conformers and spins were searched with the learned potential OrbMol-v2. The lowest few of each spin were then relaxed in PBE0-D3(BJ), which also gave the harmonic vibrations. That used x2c-TZVPPall on C and H, and the energies' basis on other atoms.", "energies": "Single points on those structures, each with a search for lower electronic states, in x2c-TZVPPall (quadruple zeta from K on) with added diffuse functions, and with no counterpoise correction. Open shells are unrestricted, and so is a singlet where that lowers it. Each species has the spin that is lowest in ωB97M-V, which is the main method. ωB97M(2) is a double hybrid.", "CCSD(T)": "On restricted Hartree–Fock orbitals, in x2c-TZVPPall, plus MP2's change on going to x2c-QZVPPall with added diffuse functions. Hf to Hg instead have cc-pwCVTZ-PP and cc-pwCVQZ-PP, with core potentials. The valence is correlated, with any shells just under it, and the rest is frozen. It isn't extrapolated to a complete basis.", "thermal_terms": "An ideal gas at 1 bar, of rigid rotors with PBE0-D3(BJ)'s unscaled harmonic vibrations. The entropy of modes under about 100 cm⁻¹ is damped by Grimme's formula. Only one conformer counts, so entropies and free energies of floppy molecules are rough. All the methods share these terms, and the spin–orbit shift.", "charges_and_bond_orders": "Intrinsic charges and spin populations come from the DFT code's own form of intrinsic atomic orbitals, and bond orders are Wiberg–Mayer indices in similar orbitals.", "spin_orbit_coupling": "Its shift is that of self-consistent two-component PBE0, in a triple-zeta basis with spin–orbit core potentials on heavy atoms. A light degenerate radical has its first-order lowering instead, and a free F, Cl or Br atom has its hydride's shift plus that lowering (an atom's from the DFT code's built-in PBE atom)."}, "check_against_measurements": "This reaction counts as unchecked, as the check had too few cases like it. On 36 measured main-group bond enthalpies (nearly all to H, halogens or alkyls, and none of them to Ga or In), ωB97M-V is off by a mean of 10 kJ/mol (3.1%), and passes the marks that were set beforehand.", "check_of_the_search": "Of 139 random reactions that were searched again, with 2.5 times the effort and other random starts, 0 of 263 species and 2 of 32 saddles came out over 4 kJ/mol lower. The largest fall in a barrier was 41 kJ/mol (13%). The reaction enthalpies moved by a mean of 0.1 kJ/mol (0.04%). That leaves out 1 whose repeat hadn't ended.", "products_less_reactants": {"enthalpy_at_298_K_kJ_per_mol": {"ωB97M-V": 293.8, "PBE0-D3(BJ)": 277.2, "r²SCAN-D4": 277.2, "ωB97M(2)": 290.1, "CCSD(T)": 291.5}, "agreement": "The 5 values agree on its sign. They span 17 kJ/mol, or 6% of ωB97M-V's.", "its_parts_kJ_per_mol": {"ωB97M-V electronic energy": 308.6, "spin–orbit shift": 0.2, "PBE0-D3(BJ) zero-point energy": -20.2, "heating to 298 K": 5.3}, "PBE0-D3(BJ)_entropy_at_298_K_J_per_mol_K": 119, "ωB97M-V_Gibbs_energy_at_1_bar_kJ_per_mol": {"298 K": 258, "500 K": 234, "700 K": 209}, "D3(BJ)_dispersion's_part_of_PBE0's_value_kJ_per_mol": 0.9}, "the_broken_bond_in_PBE0-D3(BJ)": {"ligand": "H", "distances_Å": {"In–H": 1.704}, "bond_order": 0.92, "relaxed_force_constant_N_per_m": 204, "ligand's_intrinsic_charge_e": -0.17, "ligand's_Bader_charge_e": -0.31, "electronic_energy_to_part_the_unrelaxed_fragments_kJ_per_mol": 294, "their_relaxation_afterwards_kJ_per_mol": {"the rest": -3, "the ligand": 0}}, "ceilings_on_the_rate": {"method": "A rough ceiling, as no path was searched: the equilibrium constant, times the rate at which the two products would rejoin if every collision of hard spheres 5 Å across did so, and at most kT/h. A barrier to rejoining, a change of spin or the need to line up makes the real rate lower, perhaps by powers of ten. It's the forward rate alone, in the high-pressure limit, so a small molecule at a reactor's pressure can be far slower, and a surface far faster. The rates aren't checked against measurements, and an error of 10 kJ/mol changes one 8-fold at 300 °C. The methods share their entropies, whose error can be tenfold too, and isn't in the spread.", "200 °C": {"log10_of_the_rate_per_s": {"ωB97M-V": -15.6, "PBE0-D3(BJ)": -13.8, "r²SCAN-D4": -13.8, "ωB97M(2)": -15.2, "CCSD(T)": -15.3}, "spread_across_methods_in_powers_of_ten": 1.8, "in_ωB97M-V": {"set_by": "the products' parting", "ΔH_kJ_per_mol": 296, "log10_of_the_prefactor_of_exp(−ΔH/RT)_per_s": 17.0}}, "300 °C": {"log10_of_the_rate_per_s": {"ωB97M-V": -9.9, "PBE0-D3(BJ)": -8.4, "r²SCAN-D4": -8.4, "ωB97M(2)": -9.6, "CCSD(T)": -9.7}, "spread_across_methods_in_powers_of_ten": 1.5, "in_ωB97M-V": {"set_by": "the products' parting", "ΔH_kJ_per_mol": 296, "log10_of_the_prefactor_of_exp(−ΔH/RT)_per_s": 17.1}}, "400 °C": {"log10_of_the_rate_per_s": {"ωB97M-V": -6.0, "PBE0-D3(BJ)": -4.7, "r²SCAN-D4": -4.7, "ωB97M(2)": -5.7, "CCSD(T)": -5.8}, "spread_across_methods_in_powers_of_ten": 1.3, "in_ωB97M-V": {"set_by": "the products' parting", "ΔH_kJ_per_mol": 297, "log10_of_the_prefactor_of_exp(−ΔH/RT)_per_s": 17.1}}}, "species": [{"species": "InH2F", "name": "fluorodihydridoindium", "formula": "H2FIn", "spin": "singlet", "starts_relaxed": {"by the learned potential": 16, "by DFT, until clearly higher": 3}, "in_PBE0-D3(BJ)": {"bonds_to_the_centre": [{"ligand": "H", "count": 2, "distances_Å": {"In–H": 1.703}, "bond_order": 0.92, "relaxed_force_constant_N_per_m": 204, "ligand's_intrinsic_charge_e": -0.17}, {"ligand": "F", "count": 1, "distances_Å": {"In–F": 1.962}, "bond_order": 0.62, "relaxed_force_constant_N_per_m": 310, "ligand's_intrinsic_charge_e": -0.63}], "angles_degrees": {"F–In–H": [110], "H–In–H": [139]}, "centre's_charge_e": {"intrinsic": 0.98, "Bader": 1.38}, "dipole_moment_D": 3.13, "highest_filled_level_eV": -8.77, "orbital_gap_eV": 6.9, "zero_point_energy_kJ_per_mol": 35.0, "entropy_at_298_K_J_per_mol_K": 265, "strongest_harmonic_infrared_bands_[cm⁻¹,km/mol]": [[406, 53], [536, 206], [559, 119], [1871, 24], [1885, 226]], "atoms_Å": "In 0.000 0.000 0.000; H 0.078 0.951 -1.411; H 0.984 -0.446 1.317; F -1.767 -0.838 0.156"}}, {"species": "InHF", "name": "fluorohydridoindium", "formula": "HFIn", "spin": "doublet", "⟨S²⟩_in_ωB97M-V": 0.757, "starts_relaxed": {"by the learned potential": 8, "by DFT, until clearly higher": 3}, "in_PBE0-D3(BJ)": {"bonds_to_the_centre": [{"ligand": "H", "count": 1, "distances_Å": {"In–H": 1.778}, "bond_order": 0.88, "relaxed_force_constant_N_per_m": 135, "ligand's_intrinsic_charge_e": -0.15}, {"ligand": "F", "count": 1, "distances_Å": {"In–F": 1.97}, "bond_order": 0.65, "relaxed_force_constant_N_per_m": 294, "ligand's_intrinsic_charge_e": -0.62}], "angles_degrees": {"F–In–H": [114]}, "centre's_charge_e": {"intrinsic": 0.77, "Bader": 1.03}, "centre's_intrinsic_spin_population": 0.69, "dipole_moment_D": 3.01, "highest_filled_level_eV": -6.45, "orbital_gap_eV": 3.03, "zero_point_energy_kJ_per_mol": 14.8, "entropy_at_298_K_J_per_mol_K": 269, "strongest_harmonic_infrared_bands_[cm⁻¹,km/mol]": [[402, 48], [554, 98], [1516, 136]], "atoms_Å": "In 0.000 0.000 0.000; H 0.835 0.392 -1.520; F 1.064 -1.116 1.226"}}, {"species": "H", "name": "hydrogen atom", "formula": "H", "smiles": "[H]", "spin": "doublet", "⟨S²⟩_in_ωB97M-V": 0.75}], "run_times": ["search over shapes, conformers and spins, with the learned potential OrbMol-v2, 2 runs (3 to 4 atoms): 8 to 19 s each on 4 vCPUs (AMD EPYC).", "PBE0-D3(BJ) relaxations and vibrations, in the DFT code, 3 runs (1 to 4 atoms): 4 to 74 s each on 4 vCPUs (AMD EPYC, Intel Xeon).", "single points in four functionals, with PBE0's charges and bond orders, in the DFT code, 3 runs (1 to 4 atoms): 7 to 28 s each on 4 vCPUs (AMD EPYC, Intel Xeon).", "PBE0 single points without and with spin–orbit coupling, in the DFT code, 3 runs (1 to 4 atoms): 3 to 10 s each on 4 vCPUs (AMD EPYC).", "CCSD(T) in a triple-zeta basis, and MP2 in a quadruple-zeta one, in the DFT code, 3 runs (1 to 4 atoms): 2 to 12 s each on 4 vCPUs (AMD EPYC).", "PBE0-D3(BJ) single points of the two unrelaxed fragments, in the DFT code (3 atoms): 4 s on 4 vCPUs (AMD EPYC)."]}